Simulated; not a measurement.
{"formula": "Y2FeRh2Ir2B4", "space_group": "Fmmm", "property": "optical response and colour of a metal", "method": {"name": "r²SCAN", "program": "dft", "known_error": "In our tests on 21 metals, its reflectance near 633 nm missed the measured one by 4 percentage points in the median, but by 19 to 28 in copper, TiN and AuAl₂, and in an earlier test by 38 in VN."}, "notes": ["The spectrum is that of independent particles, without local fields or spin–orbit coupling. The free electrons' damping isn't calculated, but taken as 0.1 eV. The transitions between bands are smeared by 0.1 eV, and their lifetimes, which would smooth peaks and dips, are left out.", "A reflectance is a flat surface's at normal incidence, and the colour is that of its mirror reflection in daylight. They and ε are means over polarisations. The film is free-standing and has that mean ε, and the sunlight is AM1.5G. The sphere is far smaller than the wavelength, and a value for a range is a mean over photon energy.", "The lowest plasmon is taken as the first energy at which ε₁ rises through zero with an ε₂ under 2, or under 5 if that zero is sharp. The strongest peak of energy loss can lie far higher. Over 8 eV ε₁ often grazes zero, so the plasmon can be many eV wide, and another zero could have counted. Its energy hasn't been tested against measurement.", "The remaining notes are on the crystal's structure and ground state.", "r²SCAN puts the magnetic metals Cr, Fe and Co too low in energy beside many of their compounds, so one that has been made can seem unstable, most of all where that element is among its competing phases."], "values": {"unscreened_plasma_energy_of_free_electrons_eV": 2.88, "least_unscreened_plasma_energy_over_polarisations_eV": 2.8, "polarisation_of_plasmon_and_onset": "none, as they are those of the mean ε", "lowest_plasmon_eV": 17.75, "interband_onset_eV": null, "reflectance_percent": {"450 nm": 45, "550 nm": 53, "633 nm": 56, "650 nm": 56}, "permittivity_at_633_nm": {"ε1": 2.7, "ε2": 26}, "interband_ε2": {"0.5 eV": 20, "0.75 eV": 17, "1 eV": 32, "1.25 eV": 30, "1.5 eV": 28, "2 eV": 25, "3 eV": 12, "5 eV": 8.8}, "colour_CIELAB": {"L*": 78, "a*": 0, "b*": 8, "C*": 8}, "sunlight_absorbed_by_an_opaque_piece_percent": 47, "daylight_through_a_10_nm_film_percent": 23, "width_of_hyperbolic_range_eV": 0.0, "absorption_of_a_small_sphere_in_water_um2_per_um3": {"400 to 700 nm": 15, "700 to 1350 nm": 3.9}, "mean_interband_ε2_from_800_to_2500_nm": 26}, "structure": {"cell": {"a": 5.402, "b": 9.416, "c": 11.299}, "sites": [["Y", "8i", 0, 0, 0.362], ["Fe", "4a", 0, 0, 0], ["Rh", "8e", 0.25, 0.25, 0], ["Ir", "8f", 0.25, 0.25, 0.25], ["B", "16m", 0, 0.1467, 0.1305]], "relaxed_in": "r²SCAN", "starting_structure": "a calculated one from the Open Quantum Materials Database"}, "ground_state": {"method": "r²SCAN", "program": "dft", "energy_above_hull_meV_per_atom": 46, "magnetic_order": "none"}, "notes_on_the_results": {"notes": ["The free electrons' plasma energy is 2.88 eV (2.8 along a, 2.9 along b and 3.0 along c). The mean ε₁ first rises through zero at 0.51 eV, but with an ε₂ of 26 that is too damped to count as a plasmon. The lowest zero that is sharp, or has little loss, is the plasmon at 17.75 eV.", "Up to 8 eV, the mean ε₂ of the transitions between bands has a local peak of 35 at 1.1 eV. It is already over 1 at 0.3 eV, the lowest energy that is looked at, so no onset is given. A clear window, in which it stays under 1 just above the plasmon, is looked for only where the plasmon lies under 5 eV.", "At 633 nm, by axis, ε is 3.6 + 19i along a, 3.2 + 28i along b and 1.4 + 32i along c. Depending on the polarisation, it reflects 50% along a, 57% along b and 60% along c, a contrast of 10 points.", "The absorption of a small sphere of it in water has no strong, clear peak between 0.5 and 5 eV, but rises to 42 μm² per μm³ by 5 eV. The sphere's plasmon needs ε₁ near −3.5 and a small ε₂.", "From 5.88 eV to 7.96 eV, ε₁ is negative for one polarisation and positive for another, and that is the widest of several such stretches. But to count as hyperbolic it has to be larger in size than ε₂ in both, and no such range is 0.05 eV wide. Within that stretch it comes nearest at 6.56 eV, where ε is −1.2 + 6.8i along a, 2.7 + 8.9i along b and −0.39 + 8.8i along c."]}, "run_times": {"this_property": ["r²SCAN single point with independent-particle optics (11 atoms, 8×8×8 k-mesh, 142 bands, k·p interpolation between the k-points): 1.9 min on 4 vCPUs (AMD EPYC)."]}}